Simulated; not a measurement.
{"formula": "Ti(AsO4)F", "space_group": "C2/c", "property": "band gap under pressure", "method": {"name": "r²SCAN, from cells of slightly less and more volume with the shape and atoms relaxed, at 0 K", "program": "dft", "known_error": "In our tests of r²SCAN on nine mostly stiff crystals without moments, the gap's dE/d ln V was on average 1.0 eV from the measured one and its dE/dP 7 meV per GPa, though a soft crystal's error per GPa can be many times that."}, "notes": ["The remaining notes are on the crystal's structure and ground state.", "In a wide-gap oxide of Ti, V, Nb, Ta, Mo or W, the gap in r²SCAN is typically 0 to 15% below the measured edge of absorption, by our tests."], "values": {"gap_slope_with_pressure_meV_per_GPa": 34.1, "gap_slope_with_log_volume_eV": -1.67, "least_direct_gap_slope_with_log_volume_eV": -2.16, "hydrostatic_bulk_modulus_GPa": 48.9}, "structure": {"cell": {"a": 7.58, "b": 7.289, "c": 7.474, "beta": 119.65}, "sites": [["Ti", "4c", 0.25, 0.25, 0], ["As", "4e", 0, 0.1342, 0.25], ["O", "8f", 0.1156, 0.2702, 0.1589], ["O", "8f", 0.1716, -0.0007, 0.9412], ["F", "4e", 0, 0.6797, 0.25]], "relaxed_in": "r²SCAN", "starting_structure": "a guess, made by putting other elements into another crystal's structure, and relaxing or resizing it with learned potentials"}, "ground_state": {"method": "r²SCAN", "program": "dft", "energy_above_hull_meV_per_atom": 0, "band_gap_eV": 3.26, "magnetic_order": "none"}, "notes_on_the_results": {"notes": ["With 2% less and more volume (steps of 0.02 in ln V), and the shape and atoms relaxed, the pressure changes by +1.03 and −0.92 GPa, which is a bulk modulus of 48.9 GPa. Each 1% of volume changes a by −0.03%, b by 0.81% and c by 0.18%, and the angles too.", "The r²SCAN gap changes by +32 meV when squeezed and by −35 meV when stretched, so dE/d ln V is −1.67 eV and dE/dP is 34.1 meV per GPa.", "The least direct gap changes by +41 meV when squeezed and by −45 meV when stretched, so its dE/d ln V is −2.16 eV and its dE/dP is 44.1 meV per GPa."]}, "run_times": {"this_property": ["r²SCAN relaxation in a fixed cell, 7 runs (14 atoms, 200 k-points): from 13 s (2 steps) to 19 s (5 steps) on 16 vCPUs (AMD EPYC), summing to 1.9 min.", "r²SCAN single point with band energies, 3 runs (14 atoms, bands at 43 k-points): from 11 s (63 k-points) to 15 s (54 k-points) on 4 vCPUs (AMD EPYC), summing to 38 s.", "Together these used 32 vCPU-minutes."]}}